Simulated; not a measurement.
{"formula": "TlSrLaCuO5", "space_group": "P4mm", "property": "altermagnetism and spin splitting", "method": {"name": "r²SCAN+U (U = 3 eV on Cu)", "program": "dft", "known_error": "Its classing of a given order agreed with a second analysis for all 137 antiferromagnets in our tests, so it is as sure as the calculated order and structure."}, "notes": ["In the calculated order, spins are opposed in all of the Cu–Cu pairs at 3.78 Å and in none at 5.35 Å. The real crystal's pattern can be another.", "The values leave out spin–orbit coupling.", "The remaining notes are on the crystal's structure and ground state.", "In our tests on ten oxides and oxychlorides of divalent Cu, the gap in r²SCAN with a U missed measured ones by 0.4 eV on average, and was from 1.0 too narrow to 0.4 too wide.", "r²SCAN+U can choose the wrong magnetic order, or give one to a crystal that really has none.", "Where Cu is beyond divalent, the gap and the moments can be false: r²SCAN with a U gave both to LaCuO₃, whose films are paramagnetic metals (Wang et al., arXiv:2504.07369, 2025)."], "structure": {"cell": {"a": 3.782, "c": 8.835}, "sites": [["Tl", "1a", 0, 0, 0], ["Sr", "1b", 0.5, 0.5, 0.2883], ["La", "1b", 0.5, 0.5, 0.6985], ["Cu", "1a", 0, 0, 0.4926], ["O", "1a", 0, 0, 0.2311], ["O", "1a", 0, 0, 0.7671], ["O", "1b", 0.5, 0.5, 0.984], ["O", "2c", 0.5, 0, 0.5107]], "relaxed_in": "r²SCAN+U (U = 3 eV on Cu)", "starting_structure": "a calculated one from the Materials Project"}, "values": {"is_altermagnet": false, "largest_spin_moment_within_a_sphere_μB": 0.59}, "ground_state": {"method": "r²SCAN+U", "program": "dft", "energy_above_hull_meV_per_atom": 7, "magnetic_order": "antiferromagnetic"}, "notes_on_the_results": {"notes": ["It isn't an altermagnet, since a translation takes one spin's atoms to the other's, which makes the two spins' bands the same at every k-point. None of the orders that were searched is one."]}}